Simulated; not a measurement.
{"formula": "Ba3MgSi2", "space_group": "Ibam", "property": "orbital make-up of the electronic states", "method": {"name": "r²SCAN, with Löwdin's projections of the states", "program": "our DFT code", "known_error": "In our tests on 61 crystals, our DFT code and VASP agreed within 0.05 eV on a centre and 1 point on a share nine times in ten, but another choice of orbitals often changes a share by 10 to 60% of itself, and typically moves a centre by 0.1 eV, or by 0.3 for an early metal's d and 0.7 for a metal's p."}, "notes": ["Our DFT code projects the states on free atoms' orbitals, made orthogonal by Löwdin's method, and our own script averages over energy, so counts and shares are approximate.", "A shell's centre is the mean energy of the middle 80% of its filled states, over all its element's atoms, and its marks are the means around their 10% and 90% points. Its count includes its share of the bonds, so a formally empty shell has one too.", "Energies are from the valence-band top, and states are counted down to −17 eV. A shell may have gaps between its marks, so its centre is a mean and needn't be a level. Weight in a distant band can pull a mark far out, and the centre too.", "The shares of the highest filled and the lowest empty state are means over any states that are degenerate with them. Those within 0.3 eV can differ, since a flatter band nearby can outweigh that state.", "The rest of the states lies in shells that aren't named, such as most elements' outer s, or in no orbital, as between the atoms. Most metals' empty p shells aren't projected on, so their neighbours' counts and shares take in part of that weight.", "The empty d shell of Ba is projected on for the shares, and not for the counts.", "The d shell of Ba is wide enough to take in part of the neighbours' states, so its weight in the filled states can be too high.", "These states are calculated without spin–orbit coupling, which would split Ba 5p."], "caution": "The crystal's structure or ground state is in some doubt; see the notes after the results.", "structure": {"cell": {"a": 7.806, "b": 15.335, "c": 6.966}, "sites": [["Ba", "4a", 0, 0, 0.25], ["Ba", "8j", 0.1877, 0.3197, 0], ["Mg", "4b", 0.5, 0, 0.25], ["Si", "8j", 0.207, 0.6067, 0]], "relaxed_in": "r²SCAN", "starting_structure": "a calculated one from the Alexandria database"}, "values": {"filled_shells": {"Ba 5p": {"electrons_per_atom": 6.0, "centre_eV": -13.94, "lower_mark_eV": -14.3, "upper_mark_eV": -13.5}, "Si 3p": {"electrons_per_atom": 4.3, "centre_eV": -1.08, "lower_mark_eV": -2.6, "upper_mark_eV": -0.4}}, "shares_within_0.3_eV_of_the_valence_band_top_percent": {"Si 3p": 65, "Ba 5d": 28, "the rest": 7}, "shares_within_0.3_eV_of_the_conduction_band_bottom_percent": {"Ba 5d": 86, "Si 3p": 7, "the rest": 7}, "shares_of_the_highest_filled_state_percent": {"Si 3p": 67, "Ba 5d": 29, "the rest": 4}, "shares_of_the_lowest_empty_state_percent": {"Ba 5d": 92, "the rest": 8}}, "ground_state": {"method": "r²SCAN", "program": "our DFT code", "energy_above_hull_meV_per_atom": 77, "magnetic_order": "none"}, "notes_on_the_results": {"notes": ["The highest energy at which Ba 5p holds most of the states is −13.00 eV, and the next band begins 5.60 eV above that.", "The remaining notes are on the crystal's structure and ground state.", "In r²SCAN, a gap as narrow as this crystal's is often half the real one, or less."]}, "run_times": {"this_property": ["Our DFT code, r²SCAN single point with density of states, 2 runs (12 atoms, 5×5×5 k-mesh, 9×9×9 k-mesh for the density of states): 30 to 32 s each on 16 vCPUs (AMD EPYC).", "Of these, the runs added for the analysis of the shells (methods run: r²SCAN) used 8.5 vCPU-minutes.", "Of these, the runs added for the analysis of the band edges (methods run: r²SCAN) used 8.0 vCPU-minutes.", "A calculation may also rest on runs that weren't added for it."]}}